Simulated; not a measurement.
{"formula": "TiIrSb", "space_group": "F-43m", "property": "Pockels effect", "method": {"name": "r²SCAN perturbation theory for χ⁽²⁾, the Raman tensors, the Born charges and the vibrations at Γ, in a clamped cell at 0 K and at low optical frequency", "program": "The DFT code, with our own scripts for combining those by Veithen, Gonze and Ghosez's formula", "known_error": "In our tests on three crystals whose gaps in r²SCAN are under 1.5 eV, CdSe's r was 0.9 times the measured one, GaAs's 1.4 times, and CuCl's had the wrong sign."}, "notes": ["r is in Voigt's notation, with x, y and z along a, b and c. Symmetry gives the entries that aren't listed, and all change sign in the inverted crystal.", "Each largest value is over all polarisations of the light and directions of the field. The field's sense, which isn't given, is the one that makes r positive, and its parts' signs follow that.", "A field E changes the refractive index n by −n³rE/2.", "A direction in square brackets is a lattice vector's.", "The values leave out spin–orbit coupling.", "The remaining notes are on the crystal's structure and ground state.", "With spin–orbit coupling a gap in r²SCAN is usually too narrow, so it needn't be nearer the real one than the gap without."], "caution": "The crystal's structure or ground state is in some doubt; see the notes after the results.", "values": {"largest_r_pm_per_V": 0.83, "largest_n3r_pm_per_V": 53.9, "largest_n3r_over_the_permittivity_along_the_field_pm_per_V": 2.22, "of_the_largest_r": {"light_polarised": "along [111]", "field": "along [111]", "electrons_part_pm_per_V": -0.3, "ions_part_pm_per_V": 1.12, "clamped_permittivity_along_the_field": 24.3, "vibrations_that_give_most": [{"frequency_cm-1": 229, "part_pm_per_V": 0.89, "kinetic_energy": "87% on Ti"}, {"frequency_cm-1": 192, "part_pm_per_V": 0.23, "kinetic_energy": "60% on Sb and 40% on Ir"}]}, "r_pm_per_V": {"r41": -0.71}, "electrons_parts_pm_per_V": {"r41": 0.26}, "ions_parts_pm_per_V": {"r41": -0.97}, "refractive_index": 4.026}, "structure": {"cell": {"a": 6.137}, "sites": [["Ti", "4a", 0, 0, 0], ["Ir", "4c", 0.25, 0.25, 0.25], ["Sb", "4b", 0.5, 0.5, 0.5]], "relaxed_in": "r²SCAN", "starting_structure": "a calculated one from the Alexandria database"}, "ground_state": {"method": "r²SCAN", "program": "dft", "energy_above_hull_meV_per_atom": 0, "magnetic_order": "none"}, "notes_on_the_results": {"notes": ["The electrons' response keeps r²SCAN's own gap, which is about 1.1 eV on its k-mesh, though a mesh can miss the band edges. The cell is clamped, as above its acoustic resonances, so the part that a piezoelectric strain adds is left out.", "The product n³r is largest for about the same light and field as r.", "The ratio of n³r to the clamped permittivity along the field is largest for about the same light and field as r.", "The remaining notes are on the crystal's structure and ground state.", "Without spin–orbit coupling, a narrow gap in r²SCAN of a compound of Sb, Te, Hg or Tl can be too wide as well as too narrow."]}, "run_times": {"this_property": ["r²SCAN DFPT Raman tensors and χ⁽²⁾ with their ground state (3 atoms, 6×6×6 k-mesh, further k-points of its own for the field's response): 16 s on 16 vCPUs (AMD EPYC).", "r²SCAN DFPT Γ-point phonons, permittivity and Born charges with their ground state (3 atoms, 6×6×6 k-mesh, further k-points of its own for the field's response): 12 s on 4 vCPUs (AMD EPYC).", "Together these used 5.1 vCPU-minutes."]}}